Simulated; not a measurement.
{"formula": "Ca3Pt4In7", "space_group": "C2/m", "property": "optical response and colour of a metal", "method": {"name": "r²SCAN", "program": "dft", "known_error": "In our tests on 21 metals, its reflectance near 633 nm missed the measured one by 4 percentage points in the median, but by 19 to 28 in copper, TiN and AuAl₂, and in an earlier test by 38 in VN."}, "notes": ["The spectrum is that of independent particles, without local fields or spin–orbit coupling. The free electrons' damping isn't calculated, but taken as 0.1 eV. The transitions between bands are smeared by 0.1 eV, and their lifetimes, which would smooth peaks and dips, are left out.", "A reflectance is a flat surface's at normal incidence, and the colour is that of its mirror reflection in daylight. They and ε are means over polarisations. The film is free-standing and has that mean ε, and the sunlight is AM1.5G. The sphere is far smaller than the wavelength, and a value for a range is a mean over photon energy.", "The lowest plasmon is taken as the first energy at which ε₁ rises through zero with an ε₂ under 2, or under 5 if that zero is sharp. The strongest peak of energy loss can lie far higher. Over 8 eV ε₁ often grazes zero, so the plasmon can be many eV wide, and another zero could have counted. Its energy hasn't been tested against measurement."], "structure": {"cell": {"a": 16.588, "b": 4.461, "c": 10.053, "beta": 122.48}, "sites": [["Ca", "2a", 0, 0, 0], ["Ca", "4i", 0.3059, 0, 0.2958], ["Pt", "4i", 0.1177, 0, 0.8353], ["Pt", "4i", 0.3367, 0, 0.7231], ["In", "2c", 0, 0, 0.5], ["In", "4i", 0.1624, 0, 0.4311], ["In", "4i", 0.3165, 0, 0.9706], ["In", "4i", 0.4969, 0, 0.7141]], "relaxed_in": "r²SCAN", "starting_structure": "a calculated one from the Alexandria database"}, "values": {"unscreened_plasma_energy_of_free_electrons_eV": 3.9, "least_unscreened_plasma_energy_over_polarisations_eV": 3.17, "polarisation_of_plasmon_and_onset": "in the direction in which the crystal conducts best", "lowest_plasmon_eV": 11.89, "interband_onset_eV": null, "reflectance_percent": {"450 nm": 57, "550 nm": 66, "633 nm": 69, "650 nm": 69}, "permittivity_at_633_nm": {"ε1": -13, "ε2": 17}, "interband_ε2": {"0.5 eV": 97, "0.75 eV": 71, "1 eV": 44, "1.25 eV": 35, "1.5 eV": 29, "2 eV": 16, "3 eV": 8.1, "5 eV": 5.4}, "plasmonic_quality_−ε1/ε2_at_633_nm": 0.76, "colour_CIELAB": {"L*": 85, "a*": -1, "b*": 8, "C*": 8}, "sunlight_absorbed_by_an_opaque_piece_percent": 32, "daylight_through_a_10_nm_film_percent": 29, "width_of_hyperbolic_range_eV": 0.0, "absorption_of_a_small_sphere_in_water_um2_per_um3": {"400 to 700 nm": 23, "700 to 1350 nm": 3.9}, "mean_interband_ε2_from_800_to_2500_nm": 52}, "ground_state": {"method": "r²SCAN", "program": "dft", "energy_above_hull_meV_per_atom": 49, "magnetic_order": "none"}, "notes_on_the_results": {"notes": ["The free electrons' plasma energy is 3.90 eV (4.9 along b, 3.4 nearly perpendicular to the ab plane and 3.2 at 5° from a). The plasmon is given for light polarised in the direction in which the crystal conducts best. With the transitions between bands, the lowest plasmon lies at 11.89 eV, where that polarisation's ε₁ rises through zero and ε₂, with the free electrons' part, is 0.95.", "For light polarised in the direction in which the crystal conducts best, the ε₂ of the transitions between bands is already over 1 at 0.3 eV, the lowest energy that is looked at, so no onset is given. A clear window, in which it stays under 1 just above the plasmon, is looked for only where the plasmon lies under 5 eV.", "At 633 nm, depending on the polarisation, the reflectance runs from 67 to 72%, a contrast of 5 points.", "The absorption of a small sphere of it in water has no strong, clear peak between 0.5 and 5 eV, but rises to 89 μm² per μm³ by 5 eV. The sphere's plasmon needs ε₁ near −3.5 and a small ε₂."]}, "run_times": {"this_property": ["r²SCAN single point with independent-particle optics (14 atoms, 200 k-points, 100-point k-mesh for the optics, 222 bands, k·p interpolation between the k-points): 1.9 min on 16 vCPUs (Intel Xeon)."]}}